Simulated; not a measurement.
{"formula": "C3H6N14O2", "space_group": "P-1", "property": "orbital make-up of the electronic states", "method": {"name": "r²SCAN+rVV10, with Löwdin's projections of the states", "program": "our DFT code", "known_error": "In our tests on 61 crystals, our DFT code and VASP agreed within 0.05 eV on a centre and 1 point on a share nine times in ten, but another choice of orbitals often changes a share by 10 to 60% of itself, and typically moves a centre by 0.1 eV, or by 0.3 for an early metal's d and 0.7 for a metal's p."}, "notes": ["Our DFT code projects the states on free atoms' orbitals, made orthogonal by Löwdin's method, and our own script averages over energy, so counts and shares are approximate.", "A shell's centre is the mean energy of the middle 80% of its filled states, over all its element's atoms, and its marks are the means around their 10% and 90% points. Its count includes its share of the bonds, so a formally empty shell has one too.", "Energies are from the valence-band top, and states are counted down to −12 eV. A shell may have gaps between its marks, so its centre is a mean and needn't be a level. Weight in a distant band can pull a mark far out, and the centre too.", "The shares of the highest filled and the lowest empty state are means over any states that are degenerate with them. Those within 0.3 eV can differ, since a flatter band nearby can outweigh that state.", "The rest of the states lies in shells that aren't named, such as most elements' outer s, or in no orbital, as between the atoms.", "The remaining notes are on the crystal's structure and ground state.", "The gap in r²SCAN+rVV10 is typically 20 to 30% too narrow, by our tests."], "caution": "Some of these results are doubtful; see the notes after them.", "structure": {"cell": {"a": 7.453, "b": 8.441, "c": 8.401, "alpha": 85.29, "beta": 87.69, "gamma": 63.61}, "sites": [["C", "2i", -0.0084, 0.277, 0.1378], ["C", "2i", 0.3739, 0.155, 0.612], ["C", "2i", 0.4315, 0.2597, 0.4987], ["H", "2i", 0.0815, 0.7859, 0.4443], ["H", "2i", 0.0831, 0.0181, 0.1071], ["H", "2i", 0.1101, 0.4084, 0.2806], ["H", "2i", 0.2517, 0.0621, 0.21], ["H", "2i", 0.3148, 0.6573, 0.1362], ["H", "2i", 0.3612, 0.756, 0.9702], ["O", "2i", 0.0342, 0.2589, 0.5326], ["O", "2i", 0.2334, 0.835, 0.4155], ["N", "2i", 0.0004, 0.4135, 0.2023], ["N", "2i", 0.1191, 0.1096, 0.1485], ["N", "2i", 0.1615, 0.4335, 0.8419], ["N", "2i", 0.1809, 0.6464, 0.9459], ["N", "2i", 0.1897, 0.0456, 0.7427], ["N", "2i", 0.1924, 0.1567, 0.6219], ["N", "2i", 0.2527, 0.736, 0.0345], ["N", "2i", 0.2728, 0.4681, 0.929], ["N", "2i", 0.323, 0.3723, 0.3798], ["N", "2i", 0.3689, 0.9743, 0.8041], ["N", "2i", 0.3836, 0.6301, 0.6288], ["N", "2i", 0.3859, 0.7423, 0.5076], ["N", "2i", 0.4394, 0.437, 0.305], ["N", "2i", 0.4855, 0.0384, 0.7271]], "relaxed_in": "r²SCAN+rVV10", "starting_structure": "a calculated one from the Materials Cloud three-dimensional crystals database, as copied in the data set Massive Atomic Diversity"}, "values": {"filled_shells": {"C 2p": {"electrons_per_atom": 2.0, "centre_eV": -5.89, "lower_mark_eV": -10.1, "upper_mark_eV": -1.3}, "H 1s": {"electrons_per_atom": 0.5, "centre_eV": -7.89, "lower_mark_eV": -10.6, "upper_mark_eV": -4.4}, "O 2p": {"electrons_per_atom": 4.5, "centre_eV": -3.76, "lower_mark_eV": -8.8, "upper_mark_eV": -0.4}, "N 2p": {"electrons_per_atom": 3.1, "centre_eV": -4.83, "lower_mark_eV": -9.7, "upper_mark_eV": -1.1}}, "shares_within_0.3_eV_of_the_valence_band_top_percent": {"O 2p": 44, "N 2p": 43, "C 2p": 11, "the rest": 2}, "shares_within_0.3_eV_of_the_conduction_band_bottom_percent": {"N 2p": 69, "C 2p": 20, "O 2p": 7, "the rest": 4}, "shares_of_the_highest_filled_state_percent": {"O 2p": 55, "N 2p": 32, "C 2p": 12, "the rest": 1}, "shares_of_the_lowest_empty_state_percent": {"N 2p": 62, "C 2p": 26, "O 2p": 8, "the rest": 4}}, "ground_state": {"method": "r²SCAN+rVV10", "program": "our DFT code", "energy_above_hull_meV_per_atom": 469, "magnetic_order": "none"}, "notes_on_the_results": {"notes": ["What a shell has below the lowest energy that is counted, as in the 2s bands of N, O and F, is left out, so its count can be short. That limit may run through a band here, so the marks and centres of C 2p and H 1s may depend on it."]}, "run_times": {"this_property": ["Our DFT code, r²SCAN+rVV10 single point with density of states (50 atoms, 48 k-points, 504-point k-mesh for the density of states): 5.5 min on 16 vCPUs (Intel Xeon)."]}}